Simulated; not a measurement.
{"material": "rutile TiO₂ with 1 Sc for Ti and 1 P for Ti in 8 formula units, in the lowest arrangement found, stress-free", "wanted": "its permittivity, soft modes and gap, as a capacitor's dielectric", "series": ["rutile TiO₂ with 1 M for Ti and 1 P for Ti in 8 formula units, in the lowest arrangement found, stress-free: M changes", "rutile TiO₂ with 1 Sc for Ti in 8 formula units, made neutral, in the lowest arrangement found, stress-free: what makes it neutral changes", "rutile TiO₂ with 1 Sc for Ti and 1 M for Ti in 8 formula units, in the lowest arrangement found, stress-free: M changes", "rutile TiO₂ with n times 1 Sc for Ti and 1 P for Ti, in the lowest arrangement found, stress-free: the share changes"], "method": "Plane-wave PAW DFT in VASP 6.6.1 (a patched build, r10), at 0 K and without spin, in a neutral periodic cell, Ti₆ScPO₁₆. It has a cutoff of 600 eV, mostly the GW potentials, a correction for Pulay stress, and 16 k-points, moved a quarter of a step off Γ. The learned potential PET-MAD relaxed all 4 distinct arrangements of the added and missing atoms. It then searched for distortions from 37 shaken starts, and PBEsol relaxed its lowest 3 minima and went on from the lowest. Each functional relaxed the atoms and the lattice itself, and went on downhill wherever a vibration at Γ was unstable, alone or with a strain, whose stiffness was taken from the learned potential. So only distortions with this cell's period were tried. Force constants are by central differences: along all 69 directions in PBEsol, and along the soft and polar ones (9 in r²SCAN+rVV10 and 14 in the LDA) in the others, with PBEsol's between the rest. Optical permittivities and Born charges are by perturbation theory, which VASP doesn't have for meta-GGAs. So each permittivity that is labelled r²SCAN+rVV10 has that functional's structure and forces, but PBEsol's optical part and Born charges on that structure. For fields of 1 MV/cm, the atoms are relaxed at fixed strain under the field's forces on their zero-field Born charges, with the symmetry that the field leaves. Gaps are on a finer mesh through Γ. A hybrid's is for the r²SCAN+rVV10 structure, as PBEsol's gap there plus the hybrid's change from it on a coarse mesh. The dielectric-dependent hybrid is PBE0 with its share of exact exchange set to 1 over PBEsol's mean optical permittivity there.", "definitions": "Permittivities are relative and at fixed strain, for one domain with classical ions at 0 K, and have no part from moving walls, hopping defects or carriers. a, b and c are the conventional axes of the ideal rutile structure, as this cell deforms them. Where it shears them, values along a, b and c are along the three perpendicular directions that lie nearest to them. A mean is a third of the trace. A numerical range is for every force constant being 0.1 eV/Å² stiffer or softer, and a permittivity is given as over a value where a direction that carries a dipole is too flat to resolve. The permittivity between two fields is the change in electric displacement over the change in field, each applied to the relaxed cell. An axis's soft mode is the lowest transverse vibration that gives at least a tenth of the ions' permittivity along it, or else the one that gives most. Where several give about a tenth, a slight change in the forces can change which that is. A negative frequency is an imaginary one. A polar distortion is one that allows a polarisation which the ions on their ideal sites wouldn't, and may be only a dopant's off-centring. Shifts are from the nearest ideal sites, less the anions' mean shift. Their polarisation has no part from the electrons, and includes that of the atoms that move around a dopant or vacancy, which isn't ferroelectricity. Space groups hold within 0.012 Å, and coordinations are Hoppe's effective ones. A cell's framework is the bonds of the cations on Ti's sites, up to 1.3 times each one's mean length. The cell counts as its phase while it keeps most of the ideal framework's bonds, gains few others, and keeps roughly its shape, so it may be tilted, distorted, or rebuilt around a dopant.", "known_errors": ["Against measurements, where the first method is judged by marks that were set beforehand. In these checks alone, a cell with any polar distortion counts as having a 1/ε of 0, since none of the measured crystals is ferroelectric.", "1/ε of rutile, anatase, SnO₂ and GeO₂ at room temperature, in r²SCAN+rVV10, PBEsol and the LDA: 7 values are off by a mean 27%, 31% and 21%, or with signs −23%, −31% and −19% (mark 20%). That misses.", "1/ε of rutile, titanates and BaZrO₃ under 50 K, in r²SCAN+rVV10, PBEsol and the LDA: 6 values are off by a mean 32%, 49% and 31%, or with signs −27%, −49% and −2.7% (mark 20%). That misses.", "1/ε between undoped oxides or their axes, in r²SCAN+rVV10, PBEsol and the LDA: 20 changes are off by 23%, 24% and 26% of their mean size (mark 50%); the sign is right in 20, 20 and 20 of 20 (mark 80%). That passes. Scored again afterwards, with each polar cell's own permittivity: 20 changes are off by 24%, 26% and 26% of their mean size; the sign is right in 20, 19 and 20 of 20.", "1/ε with doping or alloying, in rutile, perovskites and MgO, where Al in rutile has only a sign, in r²SCAN+rVV10, PBEsol and the LDA: 7 changes are off by 132%, 122% and 136% of their mean size (mark 50%); the sign is right in 8, 5 and 7 of 10 (mark 80%). That misses. Scored again afterwards, with each polar cell's own permittivity: 7 changes are off by 62%, 72% and 63% of their mean size; the sign is right in 8, 6 and 7 of 10.", "SrTiO₃'s permittivity between ±1 MV/cm at room temperature, from a fit that is probably extrapolated, and which of two directions in rutile a field lowers more, in r²SCAN+rVV10, PBEsol and the LDA: 1 value is off by 39%, 54% and 17%, or with signs 39%, 54% and 17% (mark 30%); the sign is right in 1, 1 and 1 of 1 (mark 100%). That misses.", "Undoped oxides' soft modes at room temperature, in r²SCAN+rVV10, PBEsol and the LDA: 11 values are off by a mean 17%, 27% and 15%, or with signs −14%, −27% and −9% (mark 15%). That misses.", "Undoped oxides' lattice constants at room temperature, in r²SCAN+rVV10, PBEsol and the LDA: 12 values are off by a mean 0.2%, 0.3% and 1.2%, or with signs −0.2%, −0.3% and −1.2% (mark 0.5%). That passes.", "Undoped oxides' optical permittivity, which for the first method is PBEsol's on its structure, in r²SCAN+rVV10, PBEsol and the LDA: 7 values are off by a mean 15%, 16% and 15%, or with signs 15%, 16% and 15% (mark 10%). That misses.", "Undoped oxides' gaps, mostly optical ones, in HSE06, the dielectric-dependent hybrid, r²SCAN+rVV10, PBEsol and the LDA: 18 values are off by a mean 8%, 6%, 29%, 42% and 40%, or with signs −2.6%, 3.0%, −29%, −42% and −40% (mark 10%); 11 changes are off by 38%, 20%, 38%, 48% and 43% of their mean size (mark 50%); the sign is right in 10, 11, 10, 9 and 10 of 11 (mark 80%). That passes.", "Undoped rutile TiO₂ is much too soft here. Its permittivity in r²SCAN+rVV10 is about 270 along a and 440 along c, against a measured 90 and 167 at room temperature, and 115 and 251 at 4 K (Samara and Peercy). So it probably turns polar too readily with strain or dopants. In PBEsol even the stress-free crystal distorts, by its vibration at (½, ½, ¼), which the real one doesn't.", "A ferroelectric cell's permittivity is that of one frozen domain. So a dopant or strain that makes it more polar can lower it here, and yet raise it at room temperature, by bringing the Curie point nearer. No such permittivity has a check against measurements.", "A finer k-mesh moved a soft mode's force constant by up to 0.1 eV/Å² in rutile, anatase and SrTiO₃, which is about 3% of a permittivity of 100, and 30% of one of 1,000. Equivalent axes can differ by as much. Four cases were repeated whole on finer meshes, which moved their gaps by under 1%.", "In the first 63 repeats in Quantum ESPRESSO, with other potentials, PBEsol's 1/ε differed by a median 3%. Soft crystals differed more: KTaO₃'s permittivity was about 330 here and 2,500 there, and BaO's 109 and 75.", "A doped cell is one arrangement, and not an average over them. So the arrangement, and the cell's shape, can decide the sign of a change, and of a trend with the share.", "The learned potential slightly favours polar forms. Of the first 135 cells that were searched again from another seed, two ended lower, by 1 and 4 meV per formula unit. "], "doubts": ["Some of these results are doubtful; see the notes after them."], "principal_static_permittivities": {"r²SCAN+rVV10": [72.4, 86.3, 126], "LDA": [70.6, 96.3, 99.7]}, "its_share_of_the_ions'_permittivity": {"r²SCAN+rVV10": [0.45, 0.45, 0.12], "LDA": [0.14, 0.14, 0.31]}, "gap_eV": {"r²SCAN+rVV10": 2.44, "LDA": 2.02, "HSE06": 3.65, "dielectric-dependent hybrid": 3.49}, "dielectric-dependent_hybrid's_share_of_exact_exchange": 0.154, "space_group": {"r²SCAN+rVV10": "Cm, with a polar distortion", "PBEsol": "Cm, with a polar distortion", "LDA": "Cm, with a polar distortion"}, "a_b_c_A": {"r²SCAN+rVV10": [4.598, 4.598, 2.941], "LDA": [4.553, 4.553, 2.916]}, "angles_deg": {"r²SCAN+rVV10": [89.8, 90.2, 92.1], "LDA": [89.8, 90.2, 91.8]}, "volume_per_formula_unit_A3": {"r²SCAN+rVV10": 31.07, "LDA": 30.22}, "polarisation_of_the_ions'_shifts_by_formal_charges_uC_per_cm2": {"r²SCAN+rVV10": 19.5, "LDA": 17.0}, "what_explains_them_in_r²SCAN+rVV10": {"by_element": {"Ti": {"shortest_bond_A": 1.829, "coordination": 5.6, "largest_shift_A": 0.15}, "P": {"shortest_bond_A": 1.578, "coordination": 4.9, "largest_shift_A": 0.37}, "Sc": {"shortest_bond_A": 2.062, "coordination": 6.0, "largest_shift_A": 0.07}, "O": {"largest_shift_A": 0.36}}, "framework's_bonds": {"ideal": 48, "lost": 1, "new": 0}, "valence_edge": {"elements'_shares": {"O": 0.97}}, "conduction_edge": {"elements'_shares": {"Ti": 0.88, "O": 0.09}}}, "changes": {"from": "rutile TiO₂, stress-free", "the gap, in eV": {"r²SCAN+rVV10": 0.23, "LDA": 0.18, "HSE06": 0.25, "dielectric-dependent hybrid": 0.49, "methods_agree_on_the_sign": "yes"}}, "r²SCAN+rVV10_structure": {"cell_A": [[4.514, 4.514, 0.0], [4.681, -4.681, -0.016], [-4.587, 0.073, -5.874]], "fractional_positions": {"Ti": "0.3780 0.8650 0.7561; 0.1271 0.6430 0.2541; 0.2577 0.2587 0.5154; 0.0016 0.0196 0.0032; 0.7463 0.7553 0.4926; 0.4981 0.4826 0.9962", "P": "0.8776 0.4290 0.7552", "Sc": "0.6299 0.1241 0.2598", "O": "0.3737 0.1738 0.7475; 0.3741 0.5696 0.7482; 0.0481 0.7376 0.4872; 0.4390 0.7376 0.4872; 0.1273 0.3179 0.2546; 0.1305 0.9358 0.2610; 0.1599 0.4881 0.9654; 0.8713 0.0434 0.7427; 0.8753 0.6651 0.7506; 0.5969 0.2832 0.5560; 0.9591 0.2832 0.5560; 0.6178 0.4249 0.2357; 0.2921 0.9858 0.9846; 0.6924 0.9858 0.9846; 0.6206 0.8028 0.2411; 0.8055 0.4881 0.9654"}}, "notes_on_the_results": {"doubts": ["In PBEsol a vibration that carries a dipole is so soft that the static permittivity along b (the most polarisable axis in PBEsol) is uncertain by more than 20%.", "In r²SCAN+rVV10, PBEsol and the LDA the cell is polar, so its permittivity may be a frozen ferroelectric's, and far from that at room temperature."]}, "run_times": ["a search with the learned potential PET-MAD, 3 runs (24 atoms): 68 to 156 s each on 16 vCPUs (Intel Xeon).", "PBEsol relaxation in VASP, 10 runs (24 atoms): 126 to 428 s each on 16 vCPUs (AMD EPYC, Intel Xeon).", "PBEsol forces on displaced atoms in VASP, 12 runs (24 atoms): 587 to 1,281 s each on 16 vCPUs (AMD EPYC, Intel Xeon).", "r²SCAN+rVV10 relaxation in VASP, 4 runs (24 atoms): 520 to 1,233 s each on 16 vCPUs (AMD EPYC, Intel Xeon).", "PBEsol permittivity and Born charges by perturbation theory in VASP, 3 runs (24 atoms): 542 to 1,206 s each on 16 vCPUs (AMD EPYC, Intel Xeon).", "r²SCAN+rVV10 forces on displaced atoms in VASP, 6 runs (24 atoms): 564 to 1,154 s each on 16 vCPUs (AMD EPYC, Intel Xeon).", "r²SCAN+rVV10 relaxation under constant forces in VASP, 4 runs (24 atoms): 1,100 to 1,801 s each on 16 vCPUs (AMD EPYC).", "r²SCAN+rVV10 levels on a fine mesh in VASP (24 atoms): 398 s on 16 vCPUs (Intel Xeon).", "PBEsol relaxation under constant forces in VASP, 2 runs (24 atoms): 440 to 822 s each on 16 vCPUs (AMD EPYC, Intel Xeon).", "PBEsol levels on a fine mesh in VASP, 4 runs (24 atoms): 251 to 438 s each on 16 vCPUs (AMD EPYC, Intel Xeon).", "LDA relaxation in VASP, 3 runs (24 atoms): 189 to 511 s each on 16 vCPUs (AMD EPYC).", "LDA forces on displaced atoms in VASP, 4 runs (24 atoms): 222 to 1,114 s each on 16 vCPUs (AMD EPYC, Intel Xeon).", "LDA permittivity and Born charges by perturbation theory in VASP (24 atoms): 916 s on 16 vCPUs (AMD EPYC).", "LDA relaxation under constant forces in VASP, 2 runs (24 atoms): 426 to 525 s each on 16 vCPUs (AMD EPYC, Intel Xeon).", "LDA levels on a fine mesh in VASP (24 atoms): 243 s on 16 vCPUs (AMD EPYC).", "HSE06 single point in VASP, 3 runs (24 atoms): 641 to 804 s each on 32 vCPUs (AMD EPYC).", "dielectric-dependent hybrid single point in VASP (24 atoms): 594 s on 32 vCPUs (AMD EPYC).", "a search with the learned potential PET-MAD (24 atoms): 123 s on 32 vCPUs (Intel Xeon)."]}